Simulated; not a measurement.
{"property": "XPS core-level shifts at a defect", "host": "zinc-blende ZnS", "formula": "ZnS", "space_group": "F-43m", "defect": "Al on a site of Zn", "symbol": "Al_Zn(+1)", "charge": 1, "series": ["Core-level shifts of the host's atoms around a guest on a site of Zn in zinc-blende ZnS"], "method": "Every value is calculated by DFT, and not measured, in the plane-wave PAW program VASP 6.6.1. The cell has 216 sites, on a lattice from r²SCAN in our DFT code, with one mean-value k-point, a cutoff of 320 eV, a finer grid for the density than usual and the PAW files Al_GW, S_GW and Zn. The start is the lowest state of this charge in an earlier search of many sites, shapes and spins, in r²SCAN and HSE06. Its relaxation is in the meta-GGA r²SCAN, as a closed shell. That state's bonds, charges and core levels are used to choose at most three atoms, within 5.5 Å of the defect. On that structure, r²SCAN, the screened hybrid HSE06 and the GGA PBEsol give each one's binding energy as the difference of two total energies (ΔSCF), without and with a whole core hole. Its electron leaves the cell, the valence electrons relax, and the atoms and the other core electrons are held. The hole has no spin, and there is no spin–orbit coupling. Such an energy holds a constant of the PAW file, so only its shift is given, from a reference in the same supercell. Our own code aligns each cell with the perfect one by its far atoms' core levels, and takes out the potential of a charged defect's images, as Kumagai and Oba's point charges (Phys. Rev. B 89, 195205) in the crystal's calculated static permittivity. Bader charges are from critic2, with the smooth valence density summed in the whole density's basins, so they can differ from all-electron ones. The warm-ups start from neutral atoms' density, which in a charged cell draws a harmless warning from VASP's mixer (BRMIX).", "definitions": "A positive shift is to a higher binding energy. It's that between two peaks of one sample, with one Fermi level, in the limit of few defects. A defect that moves the Fermi level also moves all the peaks together, which isn't counted. A charged defect's own potential is counted, with no screening by free carriers or by a nearby defect of the other sign. The initial-state part is from the Kohn–Sham core level in the ground state, and the screening part is the rest, which is negative where the electrons screen the hole better than at the reference. The final state is the one that an SCF with a closed shell reached, and there are no satellites, widths or intensities. Few atoms lie beside a dilute defect, so a shift doesn't show that its peak could be seen. A small v is a vacancy.", "lab_check": "This method missed its lab check, whose mark was a mean miss of 25%. On 36 shifts of a host's atom with one or two known bonds changed, r²SCAN's mean miss was 0.63 eV, or 56% of the measured shifts' mean size (59% in HSE06 and 52% in PBEsol). Of the 34 that were measured at 0.3 eV or more, it gave 33 the right sign and 1 almost no shift, but it gave the smaller shift of Si–H in silicon the wrong sign. All are lines of O, C, Si, Ge or As, so no metal's line was checked, and none was measured at a lone defect in a bulk crystal. They are of the same bond at a surface, at an interface or in a film, where its strain, screening and charge differ. Our shift was too large in 13 of the 14 where our defect was charged (mostly O–H), and too small in 15 of the 22 where it was neutral. On 6 shifts between two forms of a guest, mostly in heavily doped or implanted samples, r²SCAN's mean miss was 2.55 eV (89%), with every sign right. Most of that miss is from two shifts in SiO₂ between forms of opposite charge, which it made about 2.5 times too large.", "known_error": "In our tests in r²SCAN, a cell about twice as large moved 35 shifts at 16 charged defects by a mean 0.02 eV (1.5% of their mean size) and at most 0.08, and 12 shifts at 6 neutral ones by a mean 0.04 eV (6%) and at most 0.15, at a deep defect in silicon. A cutoff of 600 eV with harder PAW files for the light elements moved 20 shifts by a mean 0.01 eV (0.7%). Like atoms' core levels in the perfect cells differ by up to 0.04 eV, and mostly by under 0.01, so a shift of under 0.1 eV means little. Searching 61 defects again, with three times the random moves, found a lower state at 7 of their 183 stable charges (4%).", "notes": ["Al's own line isn't given, as this defect is the reference for Al's other forms in this crystal.", "In our tests on a few gas molecules, the frozen core of this PAW file for S made S 2p shifts about 6% larger than all-electron ΔSCF's in PySCF."], "lines": [{"line": "S 2p", "atom": "S2", "which": "the S whose bonds the defect changes most, or one of several such, which is on or near a site of its own, 2.3 Å from the nearest part of the defect", "neighbours_in_r²SCAN": "1 Al at 2.27 Å and 3 Zn at 2.40 Å", "Bader_charge_in_r²SCAN_e": -1.17, "against": "the line of S in the perfect crystal", "shift_eV": {"r²SCAN": 0.77, "HSE06": 0.8, "PBEsol": 0.71}, "agreement_between_methods": "The three methods agree on the sign. They span 0.09 eV, or 12% of their mean size.", "parts_in_r²SCAN_eV": {"initial_state": 0.71, "screening": 0.06}, "alignment_and_images_included_in_r²SCAN_eV": 0.3, "reference_sites_in_r²SCAN": [{"neighbours": "4 Zn at 2.33 Å", "Bader_charge_e": -0.94}]}, {"line": "Zn 2p", "atom": "Zn7", "which": "of the Zn at and around the defect, the one with the largest initial-state shift, which is on or near a site of its own, 3.8 Å from the nearest part of the defect", "neighbours_in_r²SCAN": "4 S at 2.32 to 2.40 Å", "Bader_charge_in_r²SCAN_e": 0.94, "against": "the line of Zn in the perfect crystal", "shift_eV": {"r²SCAN": 0.46, "HSE06": 0.46, "PBEsol": 0.43}, "agreement_between_methods": "The three methods agree on the sign. They span 0.03 eV, or 7% of their mean size.", "parts_in_r²SCAN_eV": {"initial_state": 0.45, "screening": 0.01}, "alignment_and_images_included_in_r²SCAN_eV": 0.29, "reference_sites_in_r²SCAN": [{"neighbours": "4 S at 2.33 Å", "Bader_charge_e": 0.94}]}], "structure_in_r²SCAN": {"shape": "One Al lies on a 4-fold site of Zn, with 4 S at 2.27 Å.", "largest_force_eV_per_Å": 0.02, "triplet_above_the_closed_shell_at_this_structure_and_k_point_eV": 3.16, "nearest_and_most_shifted_atoms": {"columns": "atom, x, y and z (Å from the defect's middle), Bader charge (e), and initial-state shift (eV; S 2p and Zn 2p) from its own site in the perfect crystal, or for one of the defect's own atoms from its reference", "rows": ["Al1 0.000 0.000 0.000 +2.28 –", "S2 -1.312 -1.313 1.313 -1.17 +0.71", "S3 1.315 -1.312 -1.311 -1.17 +0.71", "S4 -1.311 1.314 -1.315 -1.17 +0.71", "S5 1.314 1.312 1.314 -1.17 +0.71", "Zn6 -0.032 -2.714 -2.713 +0.94 +0.45", "Zn7 -2.713 2.714 0.032 +0.94 +0.45", "Zn8 -2.714 0.034 2.714 +0.94 +0.45", "Zn9 -2.714 -2.714 -0.033 +0.94 +0.45", "Zn10 2.714 2.714 -0.032 +0.94 +0.45", "Zn11 2.716 0.034 -2.713 +0.94 +0.45", "Zn12 -2.714 -0.032 -2.715 +0.94 +0.45", "Zn13 -0.031 2.715 2.716 +0.94 +0.45", "Zn14 0.035 -2.714 2.716 +0.94 +0.45", "Zn15 2.717 -2.715 0.034 +0.94 +0.45", "Zn16 0.035 2.716 -2.716 +0.94 +0.45"]}, "primitive_cell_Å": ["2.6951 -2.6951 0.0000", "-2.6951 0.0000 -2.6951", "2.6951 2.6951 0.0000"], "supercell_matrix": [[-3, 0, 3], [-3, 0, -3], [-3, -6, -3]], "nearest_image_Å": 16.2}, "run_times": ["r²SCAN relaxation in VASP, with core levels and a triplet's single point (216 atoms): 1,854 s on 16 vCPUs (AMD EPYC).", "r²SCAN relaxation of the perfect cell in VASP, with core levels (216 atoms): 794 s on 16 vCPUs (Intel Xeon).", "r²SCAN single point in VASP, and its Bader charges in critic2, 2 runs (216 atoms): 1,098 to 1,267 s each on 16 vCPUs (Intel Xeon).", "r²SCAN single points without a core hole and with each, in VASP, from a semilocal warm-up, 3 runs (216 atoms): 1,336 to 2,634 s each on 16 vCPUs (AMD EPYC).", "HSE06 single point without a core hole, in VASP, from a semilocal warm-up, 2 runs (216 atoms): 3,284 to 3,442 s each on 16 vCPUs (AMD EPYC).", "HSE06 single point with a core hole, in VASP, from a semilocal warm-up, 4 runs (216 atoms): 3,780 to 4,248 s each on 16 vCPUs (AMD EPYC, Intel Xeon).", "PBEsol single points without a core hole and with each, in VASP, from a semilocal warm-up, 3 runs (216 atoms): 1,178 to 1,892 s each on 16 vCPUs (AMD EPYC, Intel Xeon).", "PBEsol single point without a core hole, in VASP, from a semilocal warm-up (216 atoms): 475 s on 16 vCPUs (AMD EPYC)."]}